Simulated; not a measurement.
{"formula": "TiPN3", "space_group": "C2/c", "property": "infrared spectrum", "method": {"name": "r²SCAN, from the harmonic vibrations at Γ and the Born charges", "program": "dft", "known_error": "In our tests of r²SCAN on 200 measured infrared and Raman lines of 41 crystals, half of the frequencies were within 1.6% and nine in ten within 7%, soft ones worst, but no intensity was compared with a measurement."}, "notes": ["By symmetry, the optical modes are 14Ag + 16Bg, seen in Raman spectra alone; and 13Au + 14Bu, seen in infrared spectra alone.", "Only a few kinds of bond are examined in naming a mode's motion, so it may also stretch others.", "The lines are at their harmonic, transverse frequencies, and a negative one is imaginary. Stability away from Γ wasn't calculated. Intensities are areas, averaged over directions and for a mole of the formula as it's written. A relative one has the largest as 100, and is null where symmetry forbids the line. Brackets give the direction of the field that is absorbed. Only the main shares of the kinetic energy are given."], "caution": "Some of these results are doubtful; see the notes after them.", "structure": {"cell": {"a": 9.349, "b": 8.65, "c": 4.965, "beta": 101.72}, "sites": [["Ti", "4e", 0, 0.104, 0.25], ["Ti", "4e", 0, 0.7156, 0.25], ["P", "8f", 0.2004, 0.413, 0.2936], ["N", "8f", 0.12, 0.0953, 0.6386], ["N", "8f", 0.1197, 0.2656, 0.1309], ["N", "8f", 0.1455, 0.4355, 0.5913]], "relaxed_in": "r²SCAN", "starting_structure": "a calculated one from the Materials Project"}, "values": {"infrared_active_lines": 27, "strongest_line_cm-1": null, "as_calculated_for_the_unstable_structure": {"strongest_line_cm-1": 832, "its_intensity_km_per_mol": 2320, "total_intensity_km_per_mol": 13762, "highest_polar_longitudinal_frequency_cm-1": 1075, "lines": [{"frequency_cm-1": -66, "symmetry": "Bu (⊥ b)", "relative_intensity": 66, "raman_active": false, "kinetic_energy": "Ti 74%, N 17%"}, {"frequency_cm-1": 92, "symmetry": "Bg", "relative_intensity": null, "raman_active": true, "kinetic_energy": "Ti 95%"}, {"frequency_cm-1": 113, "symmetry": "Au (∥ b)", "relative_intensity": 50, "raman_active": false, "kinetic_energy": "Ti 68%, N 24%"}, {"frequency_cm-1": 141, "symmetry": "Ag", "relative_intensity": null, "raman_active": true, "kinetic_energy": "Ti 68%, P 18%"}, {"frequency_cm-1": 159, "symmetry": "Bg", "relative_intensity": null, "raman_active": true, "kinetic_energy": "Ti 82%"}, {"frequency_cm-1": 186, "symmetry": "Bu (⊥ b)", "relative_intensity": 27, "raman_active": false, "kinetic_energy": "Ti 83%"}, {"frequency_cm-1": 191, "symmetry": "Bg", "relative_intensity": null, "raman_active": true, "kinetic_energy": "Ti 64%, P 18%, N 17%"}, {"frequency_cm-1": 219, "symmetry": "Ag", "relative_intensity": null, "raman_active": true, "kinetic_energy": "P 39%, N 36%, Ti 25%"}, {"frequency_cm-1": 255, "symmetry": "Ag", "relative_intensity": null, "raman_active": true, "kinetic_energy": "Ti 61%, P 22%, N 17%"}, {"frequency_cm-1": 277, "symmetry": "Au (∥ b)", "relative_intensity": 6, "raman_active": false, "kinetic_energy": "Ti 65%, N 18%, P 18%"}, {"frequency_cm-1": 280, "symmetry": "Bg", "relative_intensity": null, "raman_active": true, "kinetic_energy": "N 62%, P 20%, Ti 18%"}, {"frequency_cm-1": 303, "symmetry": "Bu (⊥ b)", "relative_intensity": 14, "raman_active": false, "kinetic_energy": "N 71%, Ti 21%"}, {"frequency_cm-1": 336, "symmetry": "Bg", "relative_intensity": null, "raman_active": true, "kinetic_energy": "Ti 50%, P 28%, N 22%"}, {"frequency_cm-1": 336, "symmetry": "Bu (⊥ b)", "relative_intensity": 20, "raman_active": false, "kinetic_energy": "N 70%, P 18%"}, {"frequency_cm-1": 351, "symmetry": "Ag", "relative_intensity": null, "raman_active": true, "kinetic_energy": "N 56%, Ti 29%, P 16%"}, {"frequency_cm-1": 355, "symmetry": "Bu (⊥ b)", "relative_intensity": 9, "raman_active": false, "kinetic_energy": "Ti 75%, N 19%"}, {"frequency_cm-1": 357, "symmetry": "Au (∥ b)", "relative_intensity": 27, "raman_active": false, "kinetic_energy": "N 87%"}, {"frequency_cm-1": 369, "symmetry": "Ag", "relative_intensity": null, "raman_active": true, "kinetic_energy": "N 64%, P 31%"}, {"frequency_cm-1": 385, "symmetry": "Bg", "relative_intensity": null, "raman_active": true, "kinetic_energy": "N 94%"}, {"frequency_cm-1": 392, "symmetry": "Bg", "relative_intensity": null, "raman_active": true, "kinetic_energy": "N 56%, Ti 36%"}, {"frequency_cm-1": 394, "symmetry": "Bu (⊥ b)", "relative_intensity": 9, "raman_active": false, "kinetic_energy": "N 77%"}, {"frequency_cm-1": 442, "symmetry": "Bg", "relative_intensity": null, "raman_active": true, "kinetic_energy": "N 72%, P 23%"}, {"frequency_cm-1": 442, "symmetry": "Au (∥ b)", "relative_intensity": 6, "raman_active": false, "kinetic_energy": "N 73%, P 21%"}, {"frequency_cm-1": 444, "symmetry": "Bu (⊥ b)", "relative_intensity": 51, "raman_active": false, "kinetic_energy": "N 63%, P 22%"}, {"frequency_cm-1": 445, "symmetry": "Ag", "relative_intensity": null, "raman_active": true, "kinetic_energy": "N 83%, P 15%"}, {"frequency_cm-1": 463, "symmetry": "Au (∥ b)", "relative_intensity": 0, "raman_active": false, "kinetic_energy": "N 85%"}, {"frequency_cm-1": 470, "symmetry": "Bu (⊥ b)", "relative_intensity": 10, "raman_active": false, "kinetic_energy": "N 81%, P 16%"}, {"frequency_cm-1": 472, "symmetry": "Bg", "relative_intensity": null, "raman_active": true, "kinetic_energy": "N 69%, Ti 18%"}, {"frequency_cm-1": 491, "symmetry": "Ag", "relative_intensity": null, "raman_active": true, "kinetic_energy": "N 95%"}, {"frequency_cm-1": 494, "symmetry": "Au (∥ b)", "relative_intensity": 1, "raman_active": false, "kinetic_energy": "P 51%, N 43%"}, {"frequency_cm-1": 534, "symmetry": "Au (∥ b)", "relative_intensity": 26, "raman_active": false, "kinetic_energy": "N 66%, P 33%"}, {"frequency_cm-1": 538, "symmetry": "Bg", "relative_intensity": null, "raman_active": true, "kinetic_energy": "N 64%, P 22%"}, {"frequency_cm-1": 540, "symmetry": "Ag", "relative_intensity": null, "raman_active": true, "kinetic_energy": "N 74%, P 23%"}, {"frequency_cm-1": 549, "symmetry": "Bu (⊥ b)", "relative_intensity": 9, "raman_active": false, "kinetic_energy": "N 72%, P 19%"}, {"frequency_cm-1": 589, "symmetry": "Bg", "relative_intensity": null, "raman_active": true, "kinetic_energy": "N 82%"}, {"frequency_cm-1": 602, "symmetry": "Ag", "relative_intensity": null, "raman_active": true, "kinetic_energy": "N 59%, P 38%"}, {"frequency_cm-1": 613, "symmetry": "Bu (⊥ b)", "relative_intensity": 1, "raman_active": false, "kinetic_energy": "N 49%, P 40%"}, {"frequency_cm-1": 634, "symmetry": "Au (∥ b)", "relative_intensity": 0, "raman_active": false, "kinetic_energy": "N 55%, P 44%"}, {"frequency_cm-1": 640, "symmetry": "Ag", "relative_intensity": null, "raman_active": true, "kinetic_energy": "N 83%, P 15%"}, {"frequency_cm-1": 670, "symmetry": "Au (∥ b)", "relative_intensity": 0, "raman_active": false, "kinetic_energy": "N 80%, P 20%"}, {"frequency_cm-1": 672, "symmetry": "Bg", "relative_intensity": null, "raman_active": true, "kinetic_energy": "P 55%, N 41%"}, {"frequency_cm-1": 698, "symmetry": "Bu (⊥ b)", "relative_intensity": 56, "raman_active": false, "kinetic_energy": "N 57%, P 41%", "motion": "stretches P–N"}, {"frequency_cm-1": 736, "symmetry": "Ag", "relative_intensity": null, "raman_active": true, "kinetic_energy": "N 72%, P 25%"}, {"frequency_cm-1": 749, "symmetry": "Bg", "relative_intensity": null, "raman_active": true, "kinetic_energy": "N 63%, P 36%", "motion": "stretches P–N"}, {"frequency_cm-1": 772, "symmetry": "Au (∥ b)", "relative_intensity": 10, "raman_active": false, "kinetic_energy": "N 79%, P 20%", "motion": "stretches P–N"}, {"frequency_cm-1": 832, "symmetry": "Bu (⊥ b)", "relative_intensity": 100, "raman_active": false, "kinetic_energy": "N 75%, P 24%", "motion": "stretches P–N"}, {"frequency_cm-1": 840, "symmetry": "Bg", "relative_intensity": null, "raman_active": true, "kinetic_energy": "N 82%, P 17%", "motion": "stretches P–N"}, {"frequency_cm-1": 879, "symmetry": "Au (∥ b)", "relative_intensity": 17, "raman_active": false, "kinetic_energy": "N 85%", "motion": "stretches P–N"}, {"frequency_cm-1": 887, "symmetry": "Ag", "relative_intensity": null, "raman_active": true, "kinetic_energy": "N 85%", "motion": "stretches P–N"}, {"frequency_cm-1": 887, "symmetry": "Bu (⊥ b)", "relative_intensity": 27, "raman_active": false, "kinetic_energy": "N 84%, P 16%", "motion": "stretches P–N"}, {"frequency_cm-1": 894, "symmetry": "Bg", "relative_intensity": null, "raman_active": true, "kinetic_energy": "N 74%, P 26%", "motion": "stretches P–N"}, {"frequency_cm-1": 905, "symmetry": "Ag", "relative_intensity": null, "raman_active": true, "kinetic_energy": "N 74%, P 26%", "motion": "stretches P–N"}, {"frequency_cm-1": 960, "symmetry": "Au (∥ b)", "relative_intensity": 11, "raman_active": false, "kinetic_energy": "N 91%", "motion": "stretches P–N"}, {"frequency_cm-1": 981, "symmetry": "Bg", "relative_intensity": null, "raman_active": true, "kinetic_energy": "N 95%", "motion": "stretches P–N"}, {"frequency_cm-1": 985, "symmetry": "Bu (⊥ b)", "relative_intensity": 12, "raman_active": false, "kinetic_energy": "N 85%", "motion": "stretches P–N"}, {"frequency_cm-1": 1004, "symmetry": "Au (∥ b)", "relative_intensity": 24, "raman_active": false, "kinetic_energy": "N 79%, P 21%", "motion": "stretches P–N"}, {"frequency_cm-1": 1022, "symmetry": "Ag", "relative_intensity": null, "raman_active": true, "kinetic_energy": "N 86%", "motion": "stretches P–N"}]}}, "ground_state": {"method": "r²SCAN", "program": "dft", "energy_above_hull_meV_per_atom": 76, "magnetic_order": "none"}, "notes_on_the_results": {"notes": ["No line or strength counts as a value, since the structure is unstable.", "The Born charges, as means over directions and each element's atoms, are 6.13 for Ti, 4.80 for P and −3.64 for N. A line's dipole needn't follow from the mean Born charges, since their principal values run from 4.08 to 7.80 for Ti, from 4.01 to 6.22 for P and from −5.02 to −1.58 for N.", "An imaginary frequency means that in r²SCAN the crystal would distort along that vibration. Moving the atoms along the vibration at 66i cm⁻¹ would lower the space group to Cc.", "The remaining notes are on the crystal's structure and ground state.", "Started from a learned potential's guess instead, DFT relaxes the crystal into another form, with space group C2/c and 10.47 Å³ per atom, which is 76 meV per atom lower.", "The crystal lies 76 meV per atom above another structure of this formula, one from our own calculations in space group C2/c too but with its atoms arranged differently.", "At its size, the gap in r²SCAN is typically 20 to 40% too narrow, by our tests, and can be under half the real one."]}, "run_times": {"this_property": ["r²SCAN DFPT Γ-point phonons, permittivity and Born charges with their ground state (20 atoms, 120 k-points, further k-points of its own for the field's response): 63 s on 16 vCPUs (Intel Xeon)."]}}